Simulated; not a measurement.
{"formula": "YScNiRu", "space_group": "P4mm", "property": "plasma frequency and Fermi velocity", "method": {"name": "r²SCAN", "program": "The DFT code and BoltzTraP2 26.3.1", "known_error": "In our tests on 28 metals, its plasma frequencies missed the measured ones by 13% in the median and were mostly too high, most of all in the magnets Fe and FeSn, at 1.7 and 2.6 times the measured."}, "notes": ["BoltzTraP2 interpolated the bands from 1695 irreducible k-points. The sums over the Fermi surface are at 300 K, without spin–orbit coupling. The plasma frequency is Drude's, unscreened. All electrons are taken to have one mean free path λ, which isn't calculated. Correlations that make electrons heavier are left out."], "values": {"plasma_frequency_eV": 3.69, "rms_fermi_velocity_1e5_m_per_s": 5.1, "resistivity_times_mean_free_path_1e-16_ohm_m2": 19.5, "lowest_plasma_frequency_eV": 3.14, "highest_plasma_frequency_eV": 4.6, "resistivity_times_mean_free_path_along_best_axis_1e-16_ohm_m2": 13.8, "resistivity_times_mean_free_path_along_worst_axis_1e-16_ohm_m2": 24.6}, "structure": {"cell": {"a": 3.298, "c": 6.482}, "sites": [["Y", "1a", 0, 0, 0], ["Sc", "1a", 0, 0, 0.4972], ["Ni", "1b", 0.5, 0.5, 0.7287], ["Ru", "1b", 0.5, 0.5, 0.2711]], "relaxed_in": "r²SCAN", "starting_structure": "a calculated one from the Alexandria database"}, "ground_state": {"method": "r²SCAN", "program": "dft", "energy_above_hull_meV_per_atom": 27, "magnetic_order": "none"}, "notes_on_the_results": {"notes": ["The plasma frequency is 3.14 eV in the ab plane and 4.60 along c, with a root mean square of 3.69. On their own k-mesh, these sums have 0.35 states per eV and atom at the Fermi level.", "The resistivity times λ is 24.6 × 10⁻¹⁶ Ω m² in the ab plane and 13.8 along c, with a harmonic mean of 19.5."]}, "run_times": {"this_property": ["r²SCAN single point with band energies, 6 runs (4 atoms, 576 k-points): from 11 s (bands at 256 k-points) to 22 s (bands at 320 k-points) on 4 vCPUs (AMD EPYC), summing to 1.7 min.", "r²SCAN single point with band energies (4 atoms, 576 k-points, bands at 1,695 k-points): 14 s on 16 vCPUs (AMD EPYC).", "BoltzTraP2, band interpolation and Boltzmann transport, 4 runs (4 atoms, 4 bands): from 8 s (108 irreducible k-points) to 34 s (1,695 irreducible k-points) on 4 vCPUs, summing to 60 s.", "Together these used 14 vCPU-minutes."]}}